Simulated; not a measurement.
{"formula": "Cs2HfI5Cl", "space_group": "I4mm", "property": "spin–orbit splittings at the band edges", "method": {"name": "r²SCAN with spin–orbit coupling", "program": "dft", "known_error": "In our tests on 11 semiconductors with no atom heavier than tellurium, r²SCAN's split-off energies were typically 5% under the measured ones (in Carrier and Wei, arXiv:cond-mat/0403409), while its gaps are usually too narrow, and its spin splittings have had only one test against measurement (Sakano et al., arXiv:1205.3005)."}, "notes": ["The bands, and so the gap, were made self-consistent with spin–orbit coupling, with no atom moved.", "Coordinates of k are in the reciprocal axes of the conventional cell.", "The remaining notes are on the crystal's structure and ground state.", "The gap of a halide in r²SCAN+rVV10 is typically 25 to 35% too narrow, by our tests.", "With spin–orbit coupling a gap in r²SCAN+rVV10 is usually too narrow, so it needn't be nearer the real one than the gap without."], "values": {"r²SCAN_gap_without_the_coupling_eV": 2.38, "r²SCAN_gap_with_the_coupling_eV": 2.12, "valence_top_at": "Γ", "conduction_bottom_at": "zone-boundary point k = (0, 0, 1)", "valence_spin_splitting_meV": 0, "valence_spin_splitting_coefficient_α_eV_Å": 0.09, "conduction_spin_splitting_meV": 0, "conduction_spin_splitting_coefficient_α_eV_Å": "under 0.05"}, "structure": {"cell": {"a": 8.173, "c": 11.23}, "sites": [["Cs", "4b", 0, 0.5, 0], ["Hf", "2a", 0, 0, 0.2441], ["I", "2a", 0, 0, 0.4981], ["I", "8c", 0.2467, 0.2467, 0.25], ["Cl", "2a", 0, 0, 0.0293]], "relaxed_in": "r²SCAN+rVV10", "starting_structure": "a calculated one from the Alexandria database"}, "ground_state": {"method": "r²SCAN+rVV10", "program": "dft", "energy_above_hull_meV_per_atom": 11, "magnetic_order": "none"}, "notes_on_the_results": {"notes": ["Without the coupling, the valence edge at Γ has three levels within 62 meV. With it, the second pair of levels there lies 88 meV lower than the first, and the third 379 meV lower. The closest fit to one threefold level has a split-off energy of 331 meV. That doesn't count as a value, since without the coupling another level lies 431 meV lower, and the coupling here may be strong enough to mingle the two.", "Without the coupling, the conduction edge isn't a threefold level that lies clear of the other bands, so it gets no split-off energy.", "Spins at the valence edge: the band's two branches lie within 1 meV of each other. Near Γ they part by 2αk, with a linear coefficient α of 0.09 eV Å across [0 0 1] and next to nothing along it. The two branches carry next to no spin.", "Spins at the conduction edge: the band's two branches lie within 1 meV of each other. Near the zone-boundary point k = (0, 0, 1) they have no splitting that is linear in k, or one with a coefficient under 0.05 eV Å. The fit gives about 0.007, which is too small to be resolved here."]}, "run_times": {"this_property": ["r²SCAN single point, 2 runs (9 atoms): 12 s (3×3×3 k-mesh) and 23 s (5×5×5 k-mesh) on 4 vCPUs (Intel Xeon).", "r²SCAN single point with band energies, 2 runs (9 atoms, 3×3×3 k-mesh): 19 s (bands at 11 k-points) and 30 s (bands at 37 k-points) on 4 vCPUs (Intel Xeon).", "r²SCAN+SOC single point with band energies (9 atoms, 3×3×3 k-mesh, with a search for the band edges over many further k-points): 56 s on 16 vCPUs (Intel Xeon).", "Together these used 21 vCPU-minutes."]}}